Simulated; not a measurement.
{"formula": "Mn2Al3", "space_group": "P-1", "property": "altermagnetism and spin splitting", "method": {"name": "r²SCAN", "program": "dft", "known_error": "Its classing of a given order agreed with a second analysis for all 137 antiferromagnets in our tests, so it is as sure as the calculated order and structure."}, "notes": ["The remaining notes are on the crystal's structure and ground state.", "r²SCAN can give a metal moments that are too large, or that the real one lacks, and can choose the wrong order.", "r²SCAN's large moments on Mn made several metals' volumes over 5% too large in our tests."], "caution": "The crystal's structure or ground state is in some doubt; see the notes after the results.", "structure": {"cell": {"a": 4.748, "b": 4.77, "c": 7.096, "alpha": 82.78, "beta": 71.03, "gamma": 68.47}, "sites": [["Mn", "2i", 0.0457, 0.2525, 0.4056], ["Mn", "2i", 0.3379, 0.7562, 0.8094], ["Al", "2i", 0.1445, 0.7518, 0.208], ["Al", "2i", 0.2472, 0.2523, 0.0071], ["Al", "2i", 0.4561, 0.2493, 0.5936]], "relaxed_in": "r²SCAN", "starting_structure": "a calculated one from the Alexandria database"}, "values": {"is_altermagnet": false, "largest_spin_moment_within_a_sphere_μB": 3.22, "best_other_order_less_best_altermagnet_meV_per_magnetic_atom": -171}, "ground_state": {"method": "r²SCAN", "program": "dft", "energy_above_hull_meV_per_atom": 31, "magnetic_order": "antiferromagnetic"}, "notes_on_the_results": {"notes": ["In the calculated order, spins are opposed in all of the Mn1–Mn1 pairs at 2.69 Å and in none at 2.71 Å. An element's sites are numbered as they come in the structure. The real crystal's pattern can be another.", "It isn't an altermagnet, since a translation takes one spin's atoms to the other's, which makes the two spins' bands the same at every k-point. Of the orders that were searched, the best altermagnet lies 171 meV per Mn higher. That compares the best order of each sort on the structure and k-points of the search's rougher runs, and so leaves out what each gains by relaxing.", "The remaining notes are on the crystal's structure and ground state.", "The crystal's relaxation began in space group Fdd2 with 10 atoms in the primitive cell, and didn't keep that symmetry.", "Against the structure on which the magnetic orders were first compared, the lowest one's relaxation strains the crystal by up to 7.5% and shifts atoms by up to 0.34 Å."]}}